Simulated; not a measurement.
{"formula": "C6H2Cl3I", "space_group": "P2_1/c", "property": "spin–orbit splittings at the band edges", "method": {"name": "r²SCAN with spin–orbit coupling", "program": "dft", "known_error": "In our tests on 11 semiconductors with no atom heavier than tellurium, r²SCAN's split-off energies were typically 5% under the measured ones (in Carrier and Wei, arXiv:cond-mat/0403409), while its gaps are usually too narrow, and its spin splittings have had only one test against measurement (Sakano et al., arXiv:1205.3005)."}, "notes": ["The bands, and so the gap, were made self-consistent with spin–orbit coupling, with no atom moved.", "The crystal has an inversion, which with time reversal keeps every level twofold, so no band's spins are split.", "Coordinates of k are in the reciprocal axes of the conventional cell.", "The remaining notes are on the crystal's structure and ground state.", "In a crystal of molecules, the gap in r²SCAN+rVV10 was typically 35 to 45% narrower than by G₀W₀ in our tests."], "values": {"r²SCAN_gap_without_the_coupling_eV": 3.49, "r²SCAN_gap_with_the_coupling_eV": 3.41, "valence_top_at": "near k = (0.03, 0, 0.36)", "conduction_bottom_at": "zone-boundary point k = (0.5, 0.5, −0.5)", "valence_spin_splitting_meV": 0, "valence_spin_splitting_coefficient_α_eV_Å": 0, "conduction_spin_splitting_meV": 0, "conduction_spin_splitting_coefficient_α_eV_Å": 0}, "structure": {"cell": {"a": 3.958, "b": 21.425, "c": 9.692, "beta": 100.82}, "sites": [["C", "4e", 0.0165, 0.0727, 0.2534], ["C", "4e", 0.0663, 0.132, 0.3147], ["C", "4e", 0.0931, 0.6828, 0.2623], ["C", "4e", 0.1844, 0.5643, 0.3792], ["C", "4e", 0.2972, 0.6754, 0.3946], ["C", "4e", 0.3394, 0.6158, 0.4509], ["H", "4e", 0.2189, 0.518, 0.4238], ["H", "4e", 0.4184, 0.7154, 0.4515], ["I", "4e", 0.3615, 0.144, 0.5143], ["Cl", "4e", 0.0402, 0.7423, 0.6965], ["Cl", "4e", 0.2026, 0.0074, 0.3389], ["Cl", "4e", 0.4101, 0.1052, 0.884]], "relaxed_in": "r²SCAN+rVV10", "starting_structure": "a measured one from the Crystallography Open Database"}, "ground_state": {"method": "r²SCAN+rVV10", "program": "dft", "energy_above_hull_meV_per_atom": 237, "magnetic_order": "none"}, "notes_on_the_results": {"notes": ["Without the coupling, neither edge is a threefold level that lies clear of the other bands, so no split-off energy is given."]}, "run_times": {"this_property": ["r²SCAN single point, 2 runs (48 atoms): 5 s (12 k-points) and 34 s (48 k-points) on 16 vCPUs.", "r²SCAN single point with band energies, 4 runs (48 atoms, 12 k-points): from 25 s (bands at 20 k-points) to 43 s (bands at 26 k-points) on 16 vCPUs (Intel Xeon), summing to 2.2 min.", "r²SCAN+SOC single point with band energies (48 atoms, 12 k-points, with a search for the band edges over many further k-points): 57 s on 16 vCPUs (Intel Xeon).", "Together these used 62 vCPU-minutes."]}}